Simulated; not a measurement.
{"formula": "LuFe2O4", "space_group": "P1", "property": "relaxed structure and formation energy", "method": {"name": "r²SCAN+U (U = 2.5 eV on Fe)", "program": "dft", "known_error": "On oxides and halides with a U in our tests, it missed measured formation enthalpies by 0.03 eV per atom and volumes by 1% on average. Its competing phases and elements may have used any of our builds. Put on one zero, their energies agreed within 0.13 meV per atom in nine of ten, but about one magnetic run in fifty ended in another state."}, "notes": ["The hull is built from a list of measured and predicted phases of these elements, in the same method. Most of those were relaxed by a learned potential and then loosely by DFT, which in a few left the potential's cell as it was.", "The energies of the metals with a U, and of O₂, F₂ and Cl₂, each have a shift that is fitted to measured formation enthalpies.", "A label such as Lu1 counts that element's sites, in the structure's order.", "The formation energy is relative to hcp Lu (ferromagnetic in r²SCAN, unlike the real metal; the moments lower that metal by about 25 meV per Lu atom), Fe's fitted energy and O₂'s fitted energy.", "In our tests on oxides, the gap in r²SCAN with a U missed measured ones by 0.5 eV on average, and was about as often too wide as too narrow.", "r²SCAN+U can choose the wrong magnetic order, or give one to a crystal that really has none.", "With a U, an order of the d orbitals can distort a crystal far more than it really does."], "caution": "Some of these results are doubtful; see the notes after them.", "values": {"formation_energy_eV_per_atom": -2.421, "energy_above_hull_meV_per_atom": 20, "band_gap_eV": 1.22, "density_g_per_cm3": 6.74, "volume_Å3_per_atom": 12.33, "magnetic_order": "ferrimagnetic", "dimensions_of_bonding": 3, "is_polar": true, "nearest_neighbours_Å": {"Fe–O": 1.92, "Lu–O": 2.2}, "neighbours": {"Lu1, Lu2, Lu3, Lu4, Lu5 and Lu6": "6 O at 2.20 to 2.29 Å [LuO₆ octahedron, angles 79 to 104°; more O from 3.00 Å]", "Fe1, Fe3, Fe7 and Fe9": "5 O at 1.92 to 2.16 Å [FeO₅ trigonal bipyramid]", "Fe2, Fe4, Fe5, Fe10 and Fe11": "5 O at 1.95 to 2.30 Å [FeO₅ trigonal bipyramid]", "Fe6 and Fe12": "5 O (4 at 1.92 to 1.95 and 1 at 2.21 to 2.22 Å) [FeO₅ trigonal bipyramid]", "Fe8": "5 O (4 at 1.99 to 2.06 and 1 at 2.33 Å) [FeO₅ trigonal bipyramid]", "O1, O4, O5, O8, O9, O12, O13, O16, O17, O20, O21 and O24": "1 Fe at 1.95 to 2.05 Å and 3 Lu at 2.20 to 2.29 Å", "O2, O6, O7, O18 and O19": "4 Fe at 1.92 to 2.30 Å", "O3, O10, O11, O15, O22 and O23": "4 Fe at 1.92 to 2.22 Å", "O14": "4 Fe at 1.92 to 2.33 Å"}, "shortest_distances_of_other_pairs_Å": {"Fe–Fe": 3.1, "Lu–Lu": 3.4, "Lu–Fe": 3.5}, "lowest_mixture_of_other_formulas": [{"formula": "Fe3O4", "space_group": "Imma", "share_of_atoms": 0.625, "formation_energy_eV_per_atom": -1.65, "structure_is_from": "the Materials Project"}, {"formula": "Lu2O3", "space_group": "Ia-3", "share_of_atoms": 0.357, "formation_energy_eV_per_atom": -3.949, "structure_is_from": "the Materials Project"}, {"formula": "Fe", "share_of_atoms": 0.018}], "energy_above_that_mixture_meV_per_atom": 20}, "measured": ["Measured on LuFe2O4 (R-3m): optical gap 0.5 eV (roughly, the onset of charge transfer from Fe²⁺ to Fe³⁺, at an unstated temperature, from optical transmittance, on a single crystal).", "Measured on LuFe2O4 (R-3m): volume 12.34 Å³/atom (diffraction)."], "structure": {"cell": {"a": 5.938, "b": 5.94, "c": 17.034, "alpha": 92.83, "beta": 93.22, "gamma": 119.89}, "sites": [["Lu", "1a", 0, 0, 0], ["Lu", "1a", 0.1549, 0.8326, 0.4931], ["Lu", "1a", 0.3328, 0.6683, 0.9919], ["Lu", "1a", 0.4947, 0.4996, 0.5019], ["Lu", "1a", 0.662, 0.3351, 0.9952], ["Lu", "1a", 0.8269, 0.1671, 0.4913], ["Fe", "1a", 0.0536, 0.7228, 0.1743], ["Fe", "1a", 0.1136, 0.1131, 0.316], ["Fe", "1a", 0.2157, 0.558, 0.6732], ["Fe", "1a", 0.2724, 0.9417, 0.8173], ["Fe", "1a", 0.3874, 0.398, 0.172], ["Fe", "1a", 0.4375, 0.775, 0.317], ["Fe", "1a", 0.5481, 0.2208, 0.6733], ["Fe", "1a", 0.6109, 0.6142, 0.8157], ["Fe", "1a", 0.7217, 0.0589, 0.1734], ["Fe", "1a", 0.7643, 0.4401, 0.3166], ["Fe", "1a", 0.8843, 0.897, 0.6718], ["Fe", "1a", 0.9328, 0.271, 0.8169], ["O", "1a", 0.0206, 0.6807, 0.0584], ["O", "1a", 0.0366, 0.0371, 0.181], ["O", "1a", 0.1104, 0.7646, 0.2993], ["O", "1a", 0.1502, 0.1569, 0.4364], ["O", "1a", 0.1712, 0.519, 0.5579], ["O", "1a", 0.2419, 0.893, 0.6854], ["O", "1a", 0.2486, 0.5816, 0.7994], ["O", "1a", 0.3104, 0.9859, 0.9368], ["O", "1a", 0.3518, 0.3581, 0.0568], ["O", "1a", 0.3918, 0.7505, 0.1865], ["O", "1a", 0.4308, 0.4494, 0.2974], ["O", "1a", 0.4712, 0.8076, 0.4323], ["O", "1a", 0.5133, 0.1761, 0.558], ["O", "1a", 0.5295, 0.5339, 0.6791], ["O", "1a", 0.607, 0.2668, 0.8008], ["O", "1a", 0.6539, 0.6557, 0.9366], ["O", "1a", 0.6794, 0.0191, 0.0583], ["O", "1a", 0.7462, 0.3932, 0.1848], ["O", "1a", 0.7551, 0.0851, 0.3001], ["O", "1a", 0.7997, 0.4825, 0.4364], ["O", "1a", 0.849, 0.8588, 0.5567], ["O", "1a", 0.885, 0.2498, 0.6863], ["O", "1a", 0.9263, 0.9459, 0.7959], ["O", "1a", 0.9749, 0.3088, 0.9322]], "relaxed_in": "r²SCAN+U (U = 2.5 eV on Fe)", "before_relaxation": {"source": "a calculated one from the Materials Project", "space_group": "C2/m", "cell": {"a": 6.029, "b": 10.404, "c": 16.907, "beta": 96.71}, "sites": [["Lu", "4i", 0.2452, 0, 0.2392], ["Lu", "8j", 0.2489, 0.1652, 0.7469], ["Fe", "4i", 0.1457, 0, 0.9294], ["Fe", "4i", 0.3614, 0, 0.5739], ["Fe", "8j", 0.1416, 0.3323, 0.9291], ["Fe", "8j", 0.1438, 0.165, 0.4282], ["O", "4i", 0.1125, 0, 0.8092], ["O", "4i", 0.1946, 0, 0.0652], ["O", "4i", 0.2974, 0, 0.4474], ["O", "4i", 0.4097, 0, 0.6917], ["O", "8j", 0.0989, 0.3273, 0.811], ["O", "8j", 0.1082, 0.1616, 0.3109], ["O", "8j", 0.1793, 0.176, 0.5598], ["O", "8j", 0.184, 0.3307, 0.0554]]}}, "notes_on_the_results": {"notes": ["DFT reaches this structure both by itself and after a learned potential has taken the relaxation's first steps. No distortion of lower symmetry was looked for, except any that an order of spins or orbitals brings, so the crystal may be unstable against one.", "The crystal's relaxation began in space group C2/m with 42 atoms in the primitive cell, and didn't keep that symmetry.", "Through its 6 O, each Lu shares edges with 6 Lu, and corners with 6 Fe. Through its 5 O, each Fe shares edges with 3 Fe, and corners with 3 Lu and 6 Fe (Fe–O–Fe 112 to 127°).", "Another structure of this formula, one from the Materials Project in space group P-1, is level with the crystal, and has nearly the same volume.", "The lowest calculated mixture of competing phases rests on the fitted energy of Fe, with which that metal's compounds are usually off by 0.1 eV for each of its atoms, and seldom by over 0.3. Alloys and other metal-rich compounds of Fe are left out in r²SCAN+U, and one of them might lower the mixture.", "Against the structure on which the magnetic orders were first compared, the lowest one's relaxation strains the crystal by up to 1.6% and shifts atoms by up to 0.16 Å.", "Occupations of the d shells' natural orbitals, out of 1 for each spin, with U = 2.5 eV on Fe: Fe5, majority 1.00 × 2, 0.99 × 2, 0.98 and minority 0.94, 0.15, 0.05 × 2, 0.04; Fe2, majority 1.00 × 2, 0.99 × 3 and minority 0.98, 0.11, 0.08, 0.07, 0.04; Fe8, majority 1.00, 0.99 × 4 and minority 0.98, 0.11, 0.08, 0.07, 0.04; Fe11, majority 1.00 × 2, 0.99 × 2, 0.98 and minority 0.94, 0.15, 0.05 × 3. Other sites are left out.", "The electrons with a U may settle in several states, and this is the lowest that a search found in this cell. The orbitals with a U have less symmetry than the starting structure, and the atoms were free to follow.", "Whether the band gap is direct is left open, since the calculated cell is nearly 2 copies of a smaller one, whose bands it folds together."]}, "run_times": {"relaxation_and_ground_state": ["The learned potential PET-OMat, first guess at the structure, which DFT may not use (42 atoms): 11 s on 4 vCPUs (AMD EPYC).", "r²SCAN+U single point, 110 runs: from 23 s (42 atoms, 24 k-points, spin-polarised) to 20 min (84 atoms, 20 k-points, spin-polarised, light settings) on 16 vCPUs, summing to 8.1 h.", "r²SCAN+U single point, 2 runs (42 atoms, 45 k-points, spin-polarised, light settings): 3.3 to 8.1 min each on 32 vCPUs (Intel Xeon).", "r²SCAN+U search for the lowest filling of the orbitals, 4 runs (42 atoms, 9 k-points, spin-polarised, light settings): 10 to 49 min each on 16 vCPUs (Intel Xeon), summing to 1.7 h.", "r²SCAN+U relaxation, 19 runs (42 atoms, spin-polarised): from 1.7 min (32 k-points, 8 steps) to 93 min (112 k-points, 19 steps) on 16 vCPUs (Intel Xeon), summing to 7.1 h.", "r²SCAN+U single point, 31 runs (spin-polarised): from 1.9 min (42 atoms, 24 k-points) to 61 min (42 atoms, 84 k-points) on 16 vCPUs (Intel Xeon), summing to 7.7 h.", "r²SCAN+U single point, 10 runs (42 atoms, spin-polarised): from 21 min (45 k-points, light settings) to 71 min (112 k-points) on 32 vCPUs (Intel Xeon), summing to 6.7 h.", "r²SCAN+U single point, with its SCF unconverged, 9 runs (42 atoms, spin-polarised): from 20 min (45 k-points, light settings) to 2.6 h (112 k-points) on 16 vCPUs (Intel Xeon), summing to 8.8 h.", "r²SCAN+U relaxation, with its SCF unconverged, 3 runs (42 atoms, spin-polarised): from 17 min (40 k-points) to 27 min (45 k-points) on 16 vCPUs (Intel Xeon), summing to 64 min.", "r²SCAN+U relaxation, unfinished, 2 runs (42 atoms, spin-polarised): 5.0 h (45 k-points) and 5.0 h (40 k-points) on 32 vCPUs (Intel Xeon).", "r²SCAN+U relaxation, unfinished (84 atoms, 24 k-points, spin-polarised): 5.0 h on 16 vCPUs (Intel Xeon).", "r²SCAN+U relaxation (42 atoms, 45 k-points, spin-polarised, 18 steps): 4.4 h on 32 vCPUs (Intel Xeon).", "r²SCAN+U single point with band energies, 3 runs (42 atoms, 112 k-points, spin-polarised): from 4.7 min (bands at 15 k-points) to 9.9 min (bands at 77 k-points) on 16 vCPUs (Intel Xeon), summing to 20 min.", "Together these used 1316 vCPU-hours."]}}